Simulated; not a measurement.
{"formula": "Cu3V4S8", "space_group": "Cm", "property": "orbital make-up of the electronic states", "method": {"name": "r²SCAN, with Löwdin's projections of the states", "program": "our DFT code", "known_error": "In our tests on 61 crystals, our DFT code and VASP agreed within 0.05 eV on a centre and 1 point on a share nine times in ten, but another choice of orbitals often changes a share by 10 to 60% of itself, and typically moves a centre by 0.1 eV, or by 0.3 for an early metal's d and 0.7 for a metal's p."}, "notes": ["Our DFT code projects the states on free atoms' orbitals, made orthogonal by Löwdin's method, and our own script averages over energy, so counts and shares are approximate.", "A shell's centre is the mean energy of the middle 80% of its filled states, over all its element's atoms, and its marks are the means around their 10% and 90% points. Its count includes its share of the bonds, so a formally empty shell has one too.", "Energies are from the Fermi level, and states are counted down to −12 eV, or −17 for V 3d and S 3p. A shell may have gaps between its marks, so its centre is a mean and needn't be a level. Weight in a distant band can pull a mark far out, and the centre too.", "Densities of states are of both spins, and are converged to about 5%, except beside narrow peaks and in dips. Those at the Fermi level are averaged over about 0.1 eV, so beside a steep edge they take in its tail.", "The rest of the states lies in shells that aren't named, such as most elements' outer s, or in no orbital, as between the atoms. Most metals' empty p shells aren't projected on, so their neighbours' counts and shares take in part of that weight.", "The remaining notes are on the crystal's structure and ground state.", "Without a U, r²SCAN can turn an insulating sulfide or selenide with moments into a metal, as r²SCAN did GaV₄S₈ in our tests, though most such metals had no gap in HSE06 either.", "r²SCAN can give a metal moments that are too large, or that the real one lacks, and can choose the wrong order."], "caution": "The crystal's structure or ground state is in some doubt; see the notes after the results.", "structure": {"cell": {"a": 12.193, "b": 6.906, "c": 7.264, "beta": 123.8}, "sites": [["Cu", "2a", 0, 0, 0], ["Cu", "4b", 0.2412, 0.2444, 0.0008], ["V", "2a", 0.3554, 0, 0.5824], ["V", "2a", 0.8371, 0, 0.5677], ["V", "4b", 0.1092, 0.2765, 0.561], ["S", "2a", 0.0912, 0, 0.7892], ["S", "2a", 0.1183, 0, 0.3636], ["S", "2a", 0.6056, 0, 0.3193], ["S", "2a", 0.5984, 0, 0.8072], ["S", "4b", 0.3479, 0.2494, 0.8139], ["S", "4b", 0.3691, 0.2474, 0.365]], "relaxed_in": "r²SCAN", "starting_structure": "a measured one from the Crystallography Open Database"}, "values": {"filled_shells": {"Cu 3d": {"electrons_per_atom": 9.6, "centre_eV": -2.51, "lower_mark_eV": -4.4, "upper_mark_eV": -1.3}, "V 3d": {"electrons_per_atom": 3.7, "centre_eV": -2.26, "lower_mark_eV": -6.0, "upper_mark_eV": -0.3}, "S 3p": {"electrons_per_atom": 4.7, "centre_eV": -3.91, "lower_mark_eV": -5.9, "upper_mark_eV": -1.4}}, "states_at_the_fermi_level_per_eV_per_atom": 0.21, "mean_states_per_eV_per_atom_in_ranges_from_the_fermi_level": {"−1.5 to 0 eV": 0.7, "−0.3 to 0 eV": 0.41, "0 to 0.3 eV": 0.34, "0 to 1.5 eV": 0.38}, "shares_at_the_fermi_level_percent": {"V 3d": 65, "S 3p": 23, "Cu 3d": 9, "the rest": 3}, "states_at_the_fermi_level_per_eV_per_atom_of_its_element": {"Cu 3d": 0.098, "V 3d": 0.52, "S 3p": 0.09}}, "ground_state": {"method": "r²SCAN", "program": "our DFT code", "energy_above_hull_meV_per_atom": 73, "magnetic_order": "ferromagnetic", "kind_of_order_is_decided_in_this_method": false}, "notes_on_the_results": {"notes": ["Within 1.5 eV of the Fermi level the density of states, per eV and atom and averaged over about 0.1 eV, is highest (1.06) at −1.30 eV. Within 1.5 eV of the Fermi level it is lowest (0.21) at the Fermi level.", "The remaining notes are on the crystal's structure and ground state.", "Its volume ends 6% larger than in the measured structure from which it began, which is beyond the usual error.", "The magnetic order is undecided, since the lowest states are too close to rank with confidence."]}, "run_times": {"this_property": ["Our DFT code, r²SCAN single point with density of states (15 atoms, 7×7×7 k-mesh, 13×13×13 k-mesh for the density of states, spin-polarised): 8.0 min on 16 vCPUs (AMD EPYC)."]}}